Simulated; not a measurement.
{"material": "amorphous In₄₈Zn₄₀Si₁₂ oxide", "family": "amorphous oxide semiconductors", "design": {"base": "In", "second": "Zn", "second_percent": 40, "third": "Si", "third_percent": 12, "fourth": null, "fourth_percent": 0}, "nominal_atomic_percent": {"In": 20.34, "O": 57.63, "Si": 5.08, "Zn": 16.95}, "method": "One cell of this glass, which learned potentials quenched from the melt and DFT then relaxed. One cell's values scatter about the glass's. Springs kept the hot anions from pairing. So fast a quench leaves more disorder than a real glass has, and the composition may really crystallise or unmix. VASP then calculated the cells in r²SCAN+rVV10 at one k-point, without spin. A cell counts as relaxed if no force is over 0.15 eV/Å. A learned potential proposes how the ions follow a strain or a field, and directions in which it slides are pinned. That can leave one cell's modulus a fifth too high. The moduli are Voigt's averages, an upper bound. Neighbours are counted within 1.32 times the cation's usual distance to its three nearest anions, and their means are over the cations. The mean bond length averages each kind of bond's median. The formation energy is from the elements' crystals and molecules, whose runs had their own cutoff and k-meshes, with no correction. The electrons' responses are plain r²SCAN's. The spectrum is of independent electrons on a finer mesh, with the empty bands raised by HSE06's shift. Tauc's line is fitted where α is 30,000 to 200,000 per cm, and no gap is given where it ends well below the cells' lowest transitions. The index is at 633 nm, from ε∞ in a finite field, with that spectrum's dispersion.", "check_against_measurements": {"summary": "Against measurements on dense films and bulk glasses of oxides and oxynitrides, this method's mean error, and its root-mean-square error in a change, were: density 1% low and 5% (45 cases); Young's modulus 18% low and 21% (29 cases); index 1% high and 3% (34 cases); dielectric constant κ 3% low and 37% (76 cases); Tauc gap 13% low and 23% (31 cases, and 1 with no value). Over amorphous materials of all sorts, they were 1% high and 2% for 50 bond lengths, and 1% high and 13% for 53 coordination numbers. No formation energy or thermal conductivity was compared.", "properties": {"density": {"bar": "met", "least_change_taken_as_resolved": "12%"}, "Young's modulus": {"bar": "missed, with an error in a change of 21% (23% among films), against a bar of 11% and 64% for predicting no change", "least_change_taken_as_resolved": "26%"}, "refractive index": {"bar": "missed, with an error in a change of 4.1% among films, against a bar of 3.5% and 19% for predicting no change", "least_change_taken_as_resolved": "7%"}, "dielectric constant κ": {"bar": "missed, with an error in a change of 37% (45% among films), against a bar of 15% and 90% for predicting no change", "least_change_taken_as_resolved": "57%"}, "mean bond length": {"bar": "missed, with an error in a change of 2.7% among films, against a bar of 2% and 22% for predicting no change", "least_change_taken_as_resolved": "4%"}, "mean coordination number": {"bar": "missed, with an error in a change of 13% (15% among films), against a bar of 10% and 69% for predicting no change", "least_change_taken_as_resolved": "17%"}}}, "atoms_in_the_cell": {"In": 20, "O": 57, "Si": 5, "Zn": 17}, "density_g_per_cm3": 5.914, "youngs_modulus_gpa": 101.192, "mean_coordination": 4.929, "mean_bond_length_angstrom": 2.062, "formation_energy_ev_per_atom": -1.88, "bulk_modulus_gpa": 98.186, "shear_modulus_gpa": 38.093, "failures": [], "structure_from_the_learned_potential": {"cubic_cell_side_angstrom": 10.821, "positions_angstrom": {"In": [[4.574, 3.754, 0.062], [0.53, 8.326, 10.611], [7.826, 1.927, 9.037], [7.147, 7.67, 1.446], [3.336, 6.256, 8.525], [5.976, 0.588, 0.813], [9.558, 5.842, 1.474], [10.227, 2.157, 0.608], [7.006, 2.377, 5.741], [9.674, 2.655, 3.508], [10.727, 10.659, 8.411], [0.83, 5.719, 4.474], [2.447, 8.936, 5.692], [3.498, 8.654, 0.708], [2.027, 2.867, 8.78], [8.855, 5.074, 6.243], [8.359, 9.61, 10.088], [10.436, 2.587, 6.587], [6.553, 5.126, 3.828], [4.874, 0.623, 8.373]], "O": [[9.861, 1.293, 5.081], [6.618, 8.604, 3.723], [10.728, 5.515, 10.419], [8.372, 8.833, 6.175], [9.505, 8.311, 0.836], [3.895, 10.693, 1.189], [0.732, 2.819, 2.456], [8.097, 6.51, 2.996], [4.499, 9.203, 9.565], [0.959, 1.411, 7.568], [6.958, 8.03, 9.648], [7.133, 5.998, 5.691], [1.853, 7.488, 4.397], [6.076, 2.194, 7.688], [10.038, 6.714, 5.637], [8.895, 5.612, 8.407], [1.933, 10.81, 4.654], [9.999, 8.695, 8.941], [1.611, 9.085, 1.533], [7.665, 5.874, 0.444], [4.085, 9.265, 4.023], [3.494, 10.46, 7.138], [6.966, 0.282, 5.555], [6.472, 2.559, 0.002], [0.547, 6.187, 2.357], [7.36, 9.744, 1.216], [5.153, 7.294, 7.918], [6.121, 1.114, 2.793], [2.338, 4.236, 4.055], [9.96, 9.07, 3.669], [2.853, 4.122, 1.414], [6.242, 9.632, 7.548], [3.272, 2.036, 2.949], [2.864, 4.581, 9.649], [10.509, 4.094, 5.143], [4.04, 5.172, 6.833], [5.707, 4.224, 2.056], [0.281, 4.11, 8.131], [3.847, 1.842, 9.778], [9.376, 1.027, 2.117], [3.261, 2.61, 7.001], [6.597, 0.185, 9.685], [0.466, 9.591, 6.588], [2.337, 7.716, 7.463], [1.227, 2.064, 10.532], [5.355, 3.453, 4.894], [2.404, 7.18, 10.432], [5.529, 4.901, 9.348], [1.559, 10.073, 9.757], [9.45, 0.621, 10.023], [8.552, 0.197, 7.669], [9.199, 3.388, 9.876], [4.92, 6.639, 4.28], [9.163, 3.774, 1.735], [7.971, 3.599, 4.37], [8.481, 3.09, 7.141], [4.997, 7.788, 1.887]], "Si": [[7.609, 10.124, 6.707], [5.061, 8.064, 3.54], [9.99, 4.666, 9.2], [5.744, 8.556, 8.697], [2.245, 3.288, 2.7]], "Zn": [[10.71, 10.429, 4.879], [4.979, 3.781, 7.824], [5.102, 2.678, 3.12], [6.502, 10.466, 3.806], [2.514, 0.705, 0.042], [8.577, 7.755, 4.51], [0.749, 8.151, 2.949], [2.72, 9.265, 8.493], [9.251, 9.976, 2.123], [2.454, 1.038, 6.203], [5.36, 6.448, 6.199], [7.382, 3.895, 1.052], [7.181, 5.913, 9.379], [3.106, 0.041, 3.081], [10.117, 8.074, 7.01], [1.765, 5.391, 0.411], [3.531, 3.868, 5.492]]}}, "structure_relaxed_by_dft": {"cubic_cell_side_angstrom": 10.779, "positions_angstrom": {"In": [[4.569, 3.765, 0.07], [0.515, 8.272, 10.563], [7.794, 1.938, 9.006], [7.11, 7.633, 1.452], [3.259, 6.223, 8.488], [5.92, 0.592, 0.78], [9.528, 5.844, 1.467], [10.194, 2.157, 0.604], [7.026, 2.351, 5.706], [9.657, 2.657, 3.5], [10.675, 10.616, 8.377], [0.855, 5.697, 4.452], [2.407, 8.902, 5.676], [3.472, 8.621, 0.707], [2.05, 2.852, 8.755], [8.83, 5.065, 6.205], [8.303, 9.577, 10.041], [10.412, 2.589, 6.573], [6.525, 5.108, 3.823], [4.828, 0.649, 8.298]], "O": [[9.767, 1.301, 5.089], [6.583, 8.542, 3.694], [10.703, 5.545, 10.371], [8.329, 8.771, 6.163], [9.463, 8.246, 0.854], [3.883, 10.647, 1.198], [0.752, 2.796, 2.453], [8.074, 6.467, 2.995], [4.465, 9.186, 9.545], [0.965, 1.41, 7.552], [6.917, 7.988, 9.578], [7.085, 5.964, 5.699], [1.868, 7.46, 4.36], [6.074, 2.189, 7.64], [10.022, 6.685, 5.604], [8.893, 5.63, 8.35], [1.885, 10.766, 4.612], [9.937, 8.651, 8.918], [1.587, 9.079, 1.517], [7.64, 5.854, 0.439], [4.061, 9.225, 4.017], [3.465, 10.379, 7.087], [6.931, 0.266, 5.51], [6.459, 2.557, 10.763], [0.588, 6.149, 2.321], [7.306, 9.701, 1.203], [5.044, 7.296, 7.875], [6.157, 1.125, 2.751], [2.351, 4.212, 4.063], [9.897, 9.031, 3.655], [2.882, 4.109, 1.436], [6.192, 9.595, 7.498], [3.281, 2.009, 2.96], [2.853, 4.562, 9.641], [10.506, 4.07, 5.115], [3.992, 5.137, 6.818], [5.69, 4.219, 2.041], [0.323, 4.124, 8.091], [3.85, 1.829, 9.765], [9.376, 1.019, 2.124], [3.291, 2.54, 6.991], [6.56, 0.18, 9.623], [0.441, 9.567, 6.561], [2.233, 7.665, 7.436], [1.226, 2.062, 10.492], [5.365, 3.429, 4.884], [2.388, 7.149, 10.401], [5.527, 4.906, 9.318], [1.534, 10.032, 9.72], [9.407, 0.631, 9.989], [8.509, 0.194, 7.64], [9.187, 3.404, 9.827], [4.881, 6.587, 4.265], [9.155, 3.772, 1.73], [7.97, 3.618, 4.36], [8.462, 3.096, 7.131], [4.958, 7.728, 1.871]], "Si": [[7.567, 10.075, 6.672], [5.019, 8.012, 3.525], [9.98, 4.683, 9.154], [5.69, 8.533, 8.655], [2.264, 3.266, 2.708]], "Zn": [[10.62, 10.399, 4.857], [5.012, 3.79, 7.79], [5.106, 2.656, 3.105], [6.473, 10.409, 3.755], [2.492, 0.691, 0.054], [8.539, 7.725, 4.493], [0.735, 8.137, 2.935], [2.696, 9.205, 8.468], [9.202, 9.938, 2.1], [2.42, 1.019, 6.158], [5.314, 6.433, 6.185], [7.372, 3.882, 1.046], [7.182, 5.908, 9.326], [3.074, 0.021, 3.065], [10.085, 8.021, 7.001], [1.753, 5.377, 0.484], [3.539, 3.806, 5.484]]}}, "run_times": ["melt and quench on the learned potential PET-MAD-S 1.6 (with VASP's single points, to correct its pressure), 6 runs (97 to 99 atoms): 2,626 to 5,212 s each on 16 vCPUs (AMD EPYC, Intel Xeon).", "r²SCAN+rVV10 relaxation in VASP, 6 runs (97 to 99 atoms): 945 to 7,733 s each on 16 vCPUs (AMD EPYC, Intel Xeon).", "r²SCAN response to a field in VASP, 4 runs (97 to 99 atoms): 1,666 to 3,284 s each on 16 vCPUs (AMD EPYC, Intel Xeon).", "r²SCAN+rVV10 force constants in VASP, 4 runs (97 to 99 atoms): 1,456 to 2,264 s each on 16 vCPUs (AMD EPYC, Intel Xeon).", "r²SCAN+rVV10 elastic constants in VASP, 6 runs (97 to 99 atoms): 2,579 to 3,482 s each on 16 vCPUs (AMD EPYC, Intel Xeon).", "HSE06 levels in VASP, 4 runs (97 to 99 atoms): 344 to 388 s each on 16 vCPUs (AMD EPYC, Intel Xeon).", "r²SCAN optical spectrum in VASP, 4 runs (97 to 99 atoms): 1,661 to 1,744 s each on 16 vCPUs (AMD EPYC)."]}